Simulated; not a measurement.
{"title": "Next cycle's ligand exchange, on α-cristobalite SiO₂(101) with 4.9 single silanols per nm²: first ZrCl₄ binds at O–H and loses Cl as HCl; then H₂O replaces the grafted group's Cl with OH, releasing HCl (three times); and in this step SiH₃(NiPr₂) binds at the grafted group's O–H and loses NiPr₂ as HNiPr₂", "sort": "next cycle's ligand exchange", "process": "Steps of this sort occur in a precursor's half-cycle of atomic layer deposition. These molecules and this surface are one of many combinations that were calculated for comparison, and need not be a working process.", "equation": "Zr–O–H* + SiH₃(NiPr₂) → Zr–O–SiH₃* + HNiPr₂", "notation": "A star marks what is bound to the surface. The atoms before a grafted atom count the surface's hydrogens that its ligands have taken, and it may be bonded to more. NiPr₂ is diisopropylamido.", "surface": "α-cristobalite SiO₂(101) with 4.9 single silanols per nm², carrying the product of O–H* + ZrCl₄ → O–ZrCl₃* + HCl, and then of O–ZrCl₃* + H₂O → O–ZrCl₂(OH)* + HCl, and then of O–ZrCl₂(OH)* + H₂O → O–ZrCl(OH)₂* + HCl, and then of O–ZrCl(OH)₂* + H₂O → O–Zr(OH)₃* + HCl. Its Zr atom is bonded to one O and one OH of the face's own", "molecules": ["ZrCl₄, zirconium tetrachloride", "H₂O, water", "SiH₃(NiPr₂), (diisopropylamino)silane (DIPAS)", "HNiPr₂, diisopropylamine"], "series": [{"series": "on α-cristobalite SiO₂(101) with 4.9 single silanols per nm², at a grafted M–OH: SiH₃(NiPr₂) binds at O–H and loses NiPr₂ as HNiPr₂", "what_changes": "the hydroxide or amide that is grafted beneath", "here": "Zr(OH)₃"}], "method": {"slab": "The slab was cut from the bulk crystal, with two sheets of tetrahedra. Its lowest layers are held at the bulk's places, and their cut bonds are capped with H. Its top was annealed with the learned potential PET-MAD-S 1.6, and r²SCAN+rVV10 then chose among several forms. The cell has r²SCAN+rVV10's own lattice constants. For this record DFT relaxed all but the 40 held atoms of the slab's 118 (ZrSi₃₂H₁₈O₆₇), in a periodic cell of 12.86 by 12.86 Å at 99° (1.63 nm²) that is 27.5 Å high. Any DFT that went into making the slab beforehand, as for its lattice constants, was done in our DFT code, another plane-wave PAW code.", "dft": "Plane-wave PAW DFT in VASP 6.6.1, with a cutoff of 500 eV, the Γ point alone, Gaussian smearing of 0.01 eV and a dipole correction. Each gas is one molecule in a box, at the same cutoff. The PAW datasets are VASP's C_GW_new, H_GW, N_GW_new, O_GW_new, Si and Zr_sv_GW, whose projectors are applied in real space on slabs. Structures were converged on r²SCAN+rVV10's own forces, to 0.03 eV/Å unless a doubt says otherwise, by our optimiser, in which a learned potential only chooses the next point. Each energy is then a single point from a fresh start, with its total moment held at a whole number. Where a closed shell on a slab had orbitals that polarise easily, or a narrow gap, a start with opposed moments was tried too, and a triplet if that won, if the gap was narrow or, in r²SCAN+rVV10, if one atom had filled and empty levels close together. A molecule with a small gap was tried at other total moments. Other methods began from r²SCAN+rVV10's moments, and on a slab kept an open shell's total. The lowest state is given, and that search can miss a lower one. The values in HSE06-D3(BJ), rev-vdW-DF2 and RPBE are such single points on r²SCAN+rVV10's structures, and not those methods' own minima or saddles. RPBE has no dispersion term, so can put a state that dispersion binds, as it does a large adsorbed molecule, far too high. Short launches in RPBE start each run, seed its spins, and print the charges of r²SCAN+rVV10's orbitals, which they then hold still. Their energies and forces, of which VASP can warn, aren't used.", "search": "Paths were searched with the potential PET-MAD (PET-MAD-S 1.6, learned from r²SCAN without spin), with D3(BJ) added. From 6 choices of reacting atoms it relaxed 224 poses with the bonds half made, tried to climb from 32 of them to saddles, and drove the bonds from 20 other starts, and found 34 paths, repeats included. The choices were of these sorts: at an OH bonded to one Zr, with that group's own hydrogen; at an OH bonded to one Zr, whose proton is passed on by an OH bonded to one Zr; at an OH bonded to one Zr, whose proton is passed on by an OH bonded to one Si and one Zr; at an OH bonded to one Zr, whose proton is passed on by an OH bonded to one Si. A second learned potential made 185 further searches for saddles and relaxed 200 poses of the adsorbed gas. The path that is given began as the second potential's proposal. 8 of the lowest paths were then tried in DFT. The record gives one that runs downhill from the gas if there is one, and otherwise the lowest, preferring those without side reactions. Each saddle has a negative curvature in DFT, and was followed down on both sides. A lower path, or another reaction altogether, may exist. Any barrier between the gas and the path's start wasn't searched for in DFT.", "clusters": "A value “on a cluster” is the slab's in HSE06-D3(BJ), plus the named method's less HSE06-D3(BJ)'s on C6H25NO5Si2Zr, which is cut from each structure around the reacting atoms, with H on its 4 cut bonds. A gas is its own cluster. Those runs are PySCF's, all-electron and scalar-relativistic (X2C), with density fitting and no counterpoise correction. The functionals are in x2c-TZVPPall with added diffuse functions, and the VV10 and rVV10 terms are evaluated on densities that were converged without them. Whatever the cluster leaves out, such as most of a molecule's binding by dispersion, stays the hybrid's. As a test of the cut, the change from r²SCAN+rVV10 to HSE06-D3(BJ) in the barrier differs by 0.04 eV between cluster and slab, or 13% of that value. In six other cases, ωB97M-V's values on a cluster lay a mean 0.07 eV (6%) from its values on the whole slab in our DFT code, mostly binding more, and 0.19 eV (25%) for one adsorption.", "zero_point_terms": "They are harmonic, from the vibrations of 15 atoms at and around the reacting bonds, with all the others held. Each is for r²SCAN+rVV10's own states, and needn't suit a method whose value is between others. None is given for a value whose free molecule isn't wholly among those atoms. DFT's are from central differences of 0.03 Å, which soften the turning of an X–H, so that a free H₂'s or HF's reads up to about 200i cm⁻¹. "}, "known_errors": ["This sort of step missed our check against measurements. Against 4 measured apparent activation energies, of silanes with silica's OH and of water with Al–CH₃, with zero-point terms added, r²SCAN+rVV10 was off by 0.27 eV on average (31% of their mean size), and too low in 2. On the same structures the error was 0.26 eV (30%) in HSE06-D3(BJ), 0.28 eV (33%) in rev-vdW-DF2, 0.48 eV (56%) in RPBE. Of 5 differences over 0.3 eV between those cases, r²SCAN+rVV10 had the right sign in 3, and was off by 0.45 eV (55%) on average. One reference was measured in supercritical CO₂, and one is our slope through two measured rates. No barrier of a metal precursor, or on a nitride, was checked. As a rough test of energies, one molecule's ligand exchanges in r²SCAN+rVV10 released this share of a whole cycle's measured heat, which includes the film's condensation: 72% for Al₂O₃. These checks, and any counts of repeated searches, are from calculations in our DFT code, another code. On our DFT code's structures for 81 cases, VASP's barriers and energies differed from that code's by a mean 0.016 eV in r²SCAN+rVV10 (1.4% of their mean size), by 0.009 eV or less in HSE06-D3(BJ) and RPBE (under 1%), and by 0.031 eV in rev-vdW-DF2 (3%). In the 38 quickest of 64 cases that were repeated whole, r²SCAN+rVV10's values differed by a median 0.013 eV (1%). But three of those searches ended with another path or site, and had values up to fourfold, or 1.5 eV, apart.", "In 97 random steps of this kind, searched with one potential, a second search with twice the tries found a path more than 0.1 eV lower, or one with no barrier, in 16, where barriers averaged 0.9 eV. Three slower ones hadn't ended, and neither search can find a mechanism that wasn't among its routes.", "In our DFT code, a finer k-mesh moved barriers and reaction energies by under 0.01 eV on average (under 1%), and by 0.17 eV at most.", "Energies are electronic ones, extrapolated to no smearing, with no zero-point, thermal or entropy terms and no spin–orbit coupling. They hold for this slab and coverage, and the slab's size wasn't varied for this case."], "doubts": ["Some of these results are doubtful; see the notes after them."], "reacting_bonds": {"site_and_mechanism": "at an OH bonded to one Zr, whose proton is passed on by an OH bonded to one Si and one Zr", "bonds_to_form": ["H117–N126", "Si119–O112", "H113–O104"], "bonds_to_break": ["O104–H117", "O112–H113"], "bonds_free_to_break_or_stay": ["Si119–N126"]}, "outcome": "Three saddles were found on the path. The path's largest rise is from the path's end to the products apart.", "values": [{"quantity": "barrier", "definition": "The energy of saddle 3 less that of intermediate 1. It's the path's largest rise from a minimum to a later saddle. In RPBE, another of the path's saddles or minima gives a larger value, which is the one given.", "eV": {"r²SCAN+rVV10": 0.34, "HSE06-D3(BJ)": 0.34, "rev-vdW-DF2": 0.37, "RPBE": 0.1, "ωB97M-V on a cluster": 0.43}, "agreement": "The slab's 3 methods with dispersion span 0.03 eV, or 9% of r²SCAN+rVV10's value.", "zero_point_term_to_add_eV": {"r²SCAN+rVV10": -0.03}}, {"quantity": "saddle's energy from the gas", "definition": "The energy of saddle 3 less that of the reactants apart. It's negative where the saddle lies below the gas's level. In RPBE, another of the path's saddles or minima gives a larger value, which is the one given.", "eV": {"r²SCAN+rVV10": -0.94, "HSE06-D3(BJ)": -0.89, "rev-vdW-DF2": -0.82, "RPBE": 0.66, "ωB97M-V on a cluster": -0.8}, "agreement": "The slab's 3 methods with dispersion agree on the sign, and span 0.12 eV, or 13% of r²SCAN+rVV10's value. RPBE, without dispersion, has the opposite sign to r²SCAN+rVV10."}, {"quantity": "reverse barrier", "definition": "The energy of saddle 3 less that of the path's end. It's the largest such rise on the way back from the path's end. In RPBE, another of the path's saddles or minima gives a larger value, which is the one given.", "eV": {"r²SCAN+rVV10": 0.56, "HSE06-D3(BJ)": 0.58, "rev-vdW-DF2": 0.51, "RPBE": 0.8, "ωB97M-V on a cluster": 0.65}, "agreement": "The slab's 3 methods with dispersion span 0.07 eV, or 12% of r²SCAN+rVV10's value.", "zero_point_term_to_add_eV": {"r²SCAN+rVV10": -0.1}}, {"quantity": "largest rise", "definition": "Each method's own largest rise from one state to a later one, between the reactants and the products, among the states that it calculated. In r²SCAN+rVV10 it's from the path's end to the products apart.", "eV": {"r²SCAN+rVV10": 0.7, "HSE06-D3(BJ)": 0.66, "rev-vdW-DF2": 0.59, "RPBE": 0.66, "ωB97M-V on a cluster": 0.64}, "agreement": "The slab's 3 methods with dispersion span 0.11 eV, or 16% of r²SCAN+rVV10's value."}, {"quantity": "adsorption energy", "definition": "The energy of the path's start less that of the reactants apart. It's negative where the gas binds, before it reacts. Only places near the reacting sites were searched.", "eV": {"r²SCAN+rVV10": -1.04, "HSE06-D3(BJ)": -0.98, "rev-vdW-DF2": -0.94, "RPBE": 0.64, "ωB97M-V on a cluster": -0.95}, "agreement": "The slab's 3 methods with dispersion agree on the sign, and span 0.10 eV, or 10% of r²SCAN+rVV10's value. RPBE, without dispersion, has the opposite sign to r²SCAN+rVV10."}, {"quantity": "reaction energy", "definition": "The energy of the products apart less that of the reactants apart. It's negative where the step releases energy. The surface after was relaxed from this path's end, and may not be in its lowest form.", "eV": {"r²SCAN+rVV10": -0.8, "HSE06-D3(BJ)": -0.8, "rev-vdW-DF2": -0.74, "RPBE": -0.67, "ωB97M-V on a cluster": -0.82}, "agreement": "The slab's 3 methods with dispersion agree on the sign, and span 0.06 eV, or 8% of r²SCAN+rVV10's value. RPBE, without dispersion, has the same sign as r²SCAN+rVV10."}, {"quantity": "reaction energy to the lowest product found", "definition": "The same equation's energy, to the lowest product of a separate search over sites and conformers, which a learned potential proposed and DFT relaxed. No path to that product was calculated. This case's series take this value. Its route or site, before it relaxed: from another case's search, with the protons on and beside the graft free to move.", "eV": {"r²SCAN+rVV10": -1.08, "HSE06-D3(BJ)": -1.05, "rev-vdW-DF2": -1.03, "RPBE": -0.8}, "agreement": "The slab's 3 methods with dispersion agree on the sign, and span 0.05 eV, or 5% of r²SCAN+rVV10's value. RPBE, without dispersion, has the same sign as r²SCAN+rVV10."}, {"quantity": "reaction energy before anything leaves", "definition": "The energy of the path's end less that of the reactants apart.", "eV": {"r²SCAN+rVV10": -1.49, "HSE06-D3(BJ)": -1.47, "rev-vdW-DF2": -1.33, "RPBE": -0.14, "ωB97M-V on a cluster": -1.46}, "agreement": "The slab's 3 methods with dispersion agree on the sign, and span 0.16 eV, or 11% of r²SCAN+rVV10's value. RPBE, without dispersion, has the same sign as r²SCAN+rVV10."}, {"quantity": "desorption energy of what leaves", "definition": "The energy of the products apart less that of the path's end. It includes the surface's relaxation afterwards, and no barrier to it was searched for.", "eV": {"r²SCAN+rVV10": 0.7, "HSE06-D3(BJ)": 0.66, "rev-vdW-DF2": 0.59, "RPBE": -0.53, "ωB97M-V on a cluster": 0.64}, "agreement": "The slab's 3 methods with dispersion agree on the sign, and span 0.11 eV, or 16% of r²SCAN+rVV10's value. RPBE, without dispersion, has the opposite sign to r²SCAN+rVV10."}], "rate_constants": {"about": "log₁₀ of rates in s⁻¹ over one saddle at one site, by harmonic transition-state theory. Each takes its method's energies, and r²SCAN+rVV10's quantum vibrations of the atoms that the zero-point terms cover, with those under 50 cm⁻¹ raised to that. The spread is that of the methods with dispersion. It isn't the whole error, since tunnelling, other paths, anharmonic motion and the other atoms' entropy are left out. None is given where a barrier is too low for the theory, or from a molecule that the method binds by under 3kT. They haven't been checked against measurements, and aren't rates of growth or etching.", "tables": [{"of": "From intermediate 1 over saddle 3. In RPBE another saddle or minimum gives a larger rise, so there the step is probably slower. The products lie above this saddle, so the whole step can be far slower.", "rates": [{"celsius": 100, "log10_per_second": {"r²SCAN+rVV10": 7.7, "HSE06-D3(BJ)": 7.7, "rev-vdW-DF2": 7.3, "RPBE": null, "ωB97M-V on a cluster": 6.5}, "spread_in_decades": 1.2}, {"celsius": 200, "log10_per_second": {"r²SCAN+rVV10": 8.5, "HSE06-D3(BJ)": 8.5, "rev-vdW-DF2": 8.2, "RPBE": null, "ωB97M-V on a cluster": 7.5}, "spread_in_decades": 1.0}, {"celsius": 300, "log10_per_second": {"r²SCAN+rVV10": 9.0, "HSE06-D3(BJ)": 9.0, "rev-vdW-DF2": 8.7, "RPBE": null, "ωB97M-V on a cluster": 8.2}, "spread_in_decades": 0.8}, {"celsius": 400, "log10_per_second": {"r²SCAN+rVV10": 9.3, "HSE06-D3(BJ)": 9.4, "rev-vdW-DF2": 9.1, "RPBE": null, "ωB97M-V on a cluster": 8.7}, "spread_in_decades": 0.7}]}, {"of": "Backwards from the path's end over saddle 3. The molecule can desorb instead, so this doesn't rank gases by how readily they react. In RPBE another saddle or minimum gives a larger rise, so there the step is probably slower.", "rates": [{"celsius": 100, "log10_per_second": {"r²SCAN+rVV10": 6.4, "HSE06-D3(BJ)": 6.1, "rev-vdW-DF2": 7.0, "RPBE": null, "ωB97M-V on a cluster": 5.1}, "spread_in_decades": 1.9}, {"celsius": 200, "log10_per_second": {"r²SCAN+rVV10": 7.7, "HSE06-D3(BJ)": 7.4, "rev-vdW-DF2": 8.2, "RPBE": null, "ωB97M-V on a cluster": 6.7}, "spread_in_decades": 1.5}, {"celsius": 300, "log10_per_second": {"r²SCAN+rVV10": 8.6, "HSE06-D3(BJ)": 8.3, "rev-vdW-DF2": 8.9, "RPBE": null, "ωB97M-V on a cluster": 7.7}, "spread_in_decades": 1.2}, {"celsius": 400, "log10_per_second": {"r²SCAN+rVV10": 9.1, "HSE06-D3(BJ)": 8.9, "rev-vdW-DF2": 9.5, "RPBE": null, "ωB97M-V on a cluster": 8.4}, "spread_in_decades": 1.1}]}]}, "notes": ["Where two minima follow each other on the path, the saddle between them wasn't located. They can differ in conformation or in bonding.", "In the search for the lowest product the protons around the graft could move. So its bridging O usually keeps an H, with a neighbouring group having lost one instead, and the graft can gain a further bond to the surface. The equation shows neither.", "HSE06-D3(BJ)'s exact exchange is on VASP's coarser grid (PRECFOCK = Fast). "], "states": {"about": "All of these are r²SCAN+rVV10's, unless a key names another method. An atom's number is its place in the cell, and a bonded neighbour is any atom within about 1.3 times the sum of the covalent radii, which at a saddle can be a mere contact. Energies count from the surface before the step, with any arriving gas far away. An imaginary wavenumber is from DFT's curvature along a direction that the optimiser's model gave, so its size is roughly a lower limit. Stiff vibrations are the harmonic ones above 1300 cm⁻¹, of the atoms around the reacting bonds alone. A slab's gap and edges are those of the whole thin slab at its k-points, surface states and underside included, so they aren't the material's own. Where a molecule has no bound empty level, its LUMO is a state of its box. The dipole is the whole cell's, and is positive where its positive end is on top. Bader's charges are from VASP's smooth valence density, in basins that critic2 found, and in tests lay up to 0.23 e from those of our DFT code (about 6% of Si's, and 10% of H's). ", "in_order": [{"state": "the surface before the step", "is": "a minimum", "lengths_Å": {"H113–O104": 2.84, "O104–H117": 0.97, "O112–H113": 0.96}, "stiff_vibrations_per_cm": [3704, 3843], "bonded_neighbours_Å": {"O104": "H117 0.97, Si81 1.67, Zr111 2.40", "O112": "H113 0.96, Zr111 2.00", "H113": "O112 0.96", "H117": "O104 0.97"}, "bader_charges_e": {"O104": -1.47, "O112": -1.32, "H113": 0.67, "H117": 0.68}, "gap_eV": {"r²SCAN+rVV10": 6.41, "HSE06-D3(BJ)": 7.47}, "band_edges_from_the_vacuum_eV": {"r²SCAN+rVV10": {"highest_filled": -7.67, "lowest_empty": -1.26}, "HSE06-D3(BJ)": {"highest_filled": -8.6, "lowest_empty": -1.13}}, "dipole_e_Å": 0.38}, {"state": "the arriving gas", "is": "a molecule of SiC₆H₁₇N", "lengths_Å": {"Si119–N126": 1.72}, "stiff_vibrations_per_cm": [1367, 1401, 2144, 2209, 2221, 2992, 3025], "bonded_neighbours_Å": {"N126": "C124 1.47, C127 1.47, Si119 1.72"}, "bader_charges_e": {"Si119": 2.74, "N126": -1.56}, "homo_lumo_gap_eV": {"r²SCAN+rVV10": 4.94, "HSE06-D3(BJ)": 5.33}}, {"state": "the path's start", "is": "a minimum", "energy_eV": -1.04, "lengths_Å": {"H117–N126": 1.55, "Si119–O112": 3.38, "H113–O104": 3.01, "O104–H117": 1.07, "O112–H113": 0.96, "Si119–N126": 1.77}, "bonded_neighbours_Å": {"O104": "H117 1.07, Si81 1.64, Zr111 2.36", "O112": "H113 0.96, Zr111 2.02", "H113": "O112 0.96", "H117": "O104 1.07", "N126": "C124 1.50, C127 1.52, Si119 1.77"}, "bader_charges_e": {"O104": -1.5, "O112": -1.35, "H113": 0.67, "H117": 0.63, "Si119": 2.69, "N126": -1.47, "sum over the atoms from the gas": 0.15}, "gap_eV": {"r²SCAN+rVV10": 5.64, "HSE06-D3(BJ)": 6.51}, "dipole_e_Å": 0.69}, {"state": "saddle 1", "is": "a saddle", "energy_eV": -1.03, "lengths_Å": {"H117–N126": 1.46, "Si119–O112": 3.38, "H113–O104": 3.22, "O104–H117": 1.11, "O112–H113": 0.96, "Si119–N126": 1.78}, "angles_deg": {"O104–H117–N126": 174, "Si119–N126–H117": 104, "H113–O112–Si119": 61, "N126–Si119–O112": 88, "H117–O104–H113": 73, "O112–H113–O104": 63}, "bonded_neighbours_Å": {"O104": "H117 1.11, Si81 1.64, Zr111 2.33", "O112": "H113 0.96, Zr111 2.03", "H113": "O112 0.96", "H117": "O104 1.11", "N126": "C124 1.51, C127 1.52, Si119 1.78"}, "bader_charges_e": {"O104": -1.5, "O112": -1.35, "H113": 0.66, "H117": 0.61, "Si119": 2.69, "N126": -1.46}, "gap_eV": {"r²SCAN+rVV10": 5.81, "HSE06-D3(BJ)": 6.68}, "dipole_e_Å": 0.75}, {"state": "intermediate 1", "is": "a minimum", "energy_eV": -1.28, "lengths_Å": {"H117–N126": 1.06, "Si119–O112": 3.5, "H113–O104": 2.75, "O104–H117": 1.71, "O112–H113": 0.96, "Si119–N126": 1.84}, "bonded_neighbours_Å": {"O104": "Si81 1.61, Zr111 2.15", "O112": "H113 0.96, Zr111 2.07", "H113": "O112 0.96", "H117": "N126 1.06", "N126": "H117 1.06, C124 1.53, C127 1.54, Si119 1.84"}, "bader_charges_e": {"O104": -1.52, "O112": -1.35, "H113": 0.65, "H117": 0.55, "Si119": 2.66, "N126": -1.42}, "gap_eV": {"r²SCAN+rVV10": 5.75, "HSE06-D3(BJ)": 6.77}, "dipole_e_Å": 0.99}, {"state": "saddle 2", "is": "a saddle", "energy_eV": -1.12, "lengths_Å": {"H117–N126": 1.05, "Si119–O112": 2.3, "H113–O104": 2.56, "O104–H117": 1.8, "O112–H113": 0.96, "Si119–N126": 1.88}, "angles_deg": {"O104–H117–N126": 169, "Si119–N126–H117": 107, "H113–O112–Si119": 106, "N126–Si119–O112": 84, "H117–O104–H113": 59, "O112–H113–O104": 88}, "bonded_neighbours_Å": {"O104": "Si81 1.60, Zr111 2.14", "O112": "H113 0.96, Zr111 2.12", "H113": "O112 0.96", "H117": "N126 1.05", "N126": "H117 1.05, C124 1.53, C127 1.54, Si119 1.88"}, "bader_charges_e": {"O104": -1.53, "O112": -1.34, "H113": 0.62, "H117": 0.53, "Si119": 2.7, "N126": -1.38}, "gap_eV": {"r²SCAN+rVV10": 6.13, "HSE06-D3(BJ)": 6.99}, "dipole_e_Å": 0.7}, {"state": "intermediate 2", "is": "a minimum", "energy_eV": -1.2, "lengths_Å": {"H117–N126": 1.04, "Si119–O112": 1.95, "H113–O104": 2.96, "O104–H117": 1.85, "O112–H113": 0.97, "Si119–N126": 1.92}}, {"state": "intermediate 3", "is": "a minimum", "energy_eV": -1.15, "lengths_Å": {"H117–N126": 1.02, "Si119–O112": 1.74, "H113–O104": 2.32, "O104–H117": 4.76, "O112–H113": 0.97, "Si119–N126": 2.09}, "other_bonds_since_the_reactants": "Zr111–H121 formed"}, {"state": "saddle 3", "is": "a saddle", "energy_eV": -0.94, "lengths_Å": {"H117–N126": 1.02, "Si119–O112": 1.68, "H113–O104": 1.27, "O104–H117": 4.4, "O112–H113": 1.17, "Si119–N126": 2.08}, "angles_deg": {"O104–H117–N126": 94, "Si119–N126–H117": 103, "H113–O112–Si119": 112, "N126–Si119–O112": 86, "H117–O104–H113": 8, "O112–H113–O104": 153}, "imaginary_wavenumber_per_cm": 646, "bonded_neighbours_Å": {"O104": "Si81 1.63, Zr111 2.28", "O112": "H113 1.17, Si119 1.68, Zr111 2.28", "H113": "O112 1.17, Zr111 2.23", "H117": "N126 1.02", "N126": "H117 1.02, C124 1.50, C127 1.51, Si119 2.08"}, "bader_charges_e": {"O104": -1.5, "O112": -1.48, "H113": 0.63, "H117": 0.45, "Si119": 2.81, "N126": -1.25}, "gap_eV": {"r²SCAN+rVV10": 5.52, "HSE06-D3(BJ)": 6.38}, "dipole_e_Å": 0.89, "other_bonds_since_the_reactants": "Zr111–H121 formed"}, {"state": "the path's end", "is": "a minimum", "energy_eV": -1.49, "lengths_Å": {"H117–N126": 1.02, "Si119–O112": 1.65, "H113–O104": 0.97, "O104–H117": 4.73, "O112–H113": 3.69, "Si119–N126": 2.1}, "bonded_neighbours_Å": {"O104": "H113 0.97, Si81 1.66, Zr111 2.50", "O112": "Si119 1.65, Zr111 2.05", "H113": "O104 0.97", "H117": "N126 1.02", "N126": "H117 1.02, C124 1.50, C127 1.50, Si119 2.10"}, "bader_charges_e": {"O104": -1.46, "O112": -1.48, "H113": 0.67, "H117": 0.46, "Si119": 2.81, "N126": -1.26}, "gap_eV": {"r²SCAN+rVV10": 5.18, "HSE06-D3(BJ)": 6.08}, "dipole_e_Å": 0.42, "other_bonds_since_the_reactants": "Zr111–H121 formed"}, {"state": "the surface after the step", "is": "a minimum", "lengths_Å": {"Si119–O112": 1.65, "H113–O104": 0.97, "O112–H113": 3.54}, "stiff_vibrations_per_cm": [2197, 2223, 2228, 3717], "bonded_neighbours_Å": {"O104": "H113 0.97, Si81 1.66, Zr111 2.39", "O112": "Si119 1.65, Zr111 2.01", "H113": "O104 0.97"}, "bader_charges_e": {"O104": -1.48, "O112": -1.48, "H113": 0.69, "Si119": 2.75}, "gap_eV": {"r²SCAN+rVV10": 6.1, "HSE06-D3(BJ)": 7.03}, "band_edges_from_the_vacuum_eV": {"r²SCAN+rVV10": {"highest_filled": -7.5, "lowest_empty": -1.4}, "HSE06-D3(BJ)": {"highest_filled": -8.21, "lowest_empty": -1.18}}, "dipole_e_Å": 0.31}, {"state": "the leaving gas", "is": "a molecule of C₆H₁₅N", "lengths_Å": {"H117–N126": 1.02}, "stiff_vibrations_per_cm": [1301, 1331, 1340, 1487, 2909, 3003, 3444], "bonded_neighbours_Å": {"H117": "N126 1.02", "N126": "H117 1.02, C127 1.46, C124 1.46"}, "bader_charges_e": {"H117": 0.39, "N126": -1.15}, "homo_lumo_gap_eV": {"r²SCAN+rVV10": 5.0, "HSE06-D3(BJ)": 5.44}}]}, "structures": {"about": "Positions in Å of the reacting groups and the atoms that hold them, with the vacuum along +z. The slab is periodic in its plane, so two bonded atoms may be printed a cell apart. The minima and saddles are r²SCAN+rVV10's."}, "notes_on_the_results": {"doubts": ["At the path's end what is to leave is still bonded to an overfull atom (Si119–N126). No sound way on from there was found, so a higher saddle may follow.", "The barrier counts from intermediate 1, in which a bond has already changed, and which lies 0.24 eV below the whole adsorbed gas."]}, "run_times": ["search for the lowest product with the learned potential PET-MAD and D3(BJ), 5 runs (117 to 143 atoms): 615 to 877 s each on 16 vCPUs (AMD EPYC).", "first guesses at the step's saddles with the learned potential PET-MAD and D3(BJ), 5 runs (117 to 143 atoms): 393 to 599 s each on 16 vCPUs (AMD EPYC, Intel Xeon).", "relaxations with a learned potential, and not DFT, 6 runs (115 to 143 atoms): 37 to 68 s each on one shared H100.", "checks of the proposed structures with the learned potential PET-MAD and D3(BJ), 6 runs (117 to 143 atoms): 30 to 435 s each on 8 vCPUs (AMD EPYC, Intel Xeon).", "search for the step's paths with the learned potential PET-MAD and D3(BJ) (143 atoms): 7,948 s on 16 vCPUs (AMD EPYC).", "searches for saddles and their ends with a learned potential, and not DFT, 3 runs (143 atoms): 36 to 205 s each on one shared H100.", "relaxations with the learned potential PET-MAD and D3(BJ), 2 runs (121 atoms): 159 to 210 s each on 16 vCPUs (AMD EPYC).", "single points of a molecule or a capped cluster in HSE06-D3(BJ), ωB97M-V, r²SCAN+rVV10, in a triple-zeta basis, in PySCF, 4 runs (15 to 25 atoms): 144 to 198 s each on 8 vCPUs (AMD EPYC).", "single points of a molecule or a capped cluster in HSE06-D3(BJ), ωB97M-V, r²SCAN+rVV10, in a triple-zeta basis, in PySCF, 6 runs (40 atoms): 439 to 665 s each on 16 vCPUs (AMD EPYC)."]}